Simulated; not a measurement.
{"formula": "Na3In2RhO6", "space_group": "C2/m", "property": "relaxed structure and formation energy", "method": {"name": "r²SCAN", "program": "dft", "known_error": "On oxides and halides in our tests, it missed measured formation enthalpies by 0.07 eV per atom and volumes by 1% on average. Its competing phases and elements may have used any of our builds. Put on one zero, their energies agreed within 0.13 meV per atom in nine of ten, but about one magnetic run in fifty ended in another state."}, "notes": ["A learned potential took the relaxation's first steps, and DFT finished it. No distortion of lower symmetry was looked for, except any that an order of spins or orbitals brings, so the crystal may be unstable against one.", "The hull is built from a list of measured and predicted phases of these elements, in the same method. Most of those were relaxed by a learned potential and then loosely by DFT, which in a few left the potential's cell as it was.", "In our tests the cohesive energies of 22 transition metals missed by 0.4 eV per atom on average, and a compound carries its elements' errors in proportion.", "A label such as Na1 counts that element's sites, in the structure's order.", "The formation energy is relative to bcc Na, tetragonal In, fcc Rh and O₂ molecules.", "Our list of phases has no other structure of this formula, so none was compared.", "The gap of an oxide of Zn, Cd, In or tetravalent Sn in r²SCAN is often half the real one."], "values": {"formation_energy_eV_per_atom": -1.695, "energy_above_hull_meV_per_atom": 9, "cohesive_energy_eV_per_atom": 4.24, "band_gap_eV": 1.97, "gap_is_direct": false, "least_direct_gap_eV": 2.11, "density_g_per_cm3": 5.82, "volume_Å3_per_atom": 11.82, "magnetic_order": "none", "dimensions_of_bonding": 3, "is_polar": false, "nearest_neighbours_Å": {"Rh–O": 2.09, "In–O": 2.19, "Na–O": 2.36}, "neighbours": {"Na1": "6 O (4 at 2.38 and 2 at 2.47 Å) [NaO₆ octahedron, angles 80 to 100°]", "Na2": "6 O (2 at 2.36, 2 at 2.37 and 2 at 2.50 Å) [NaO₆ octahedron, angles 81 to 99°]", "In": "6 O (4 at 2.19 and 2 at 2.20 Å) [InO₆ octahedron, angles 81 to 96°]", "Rh": "6 O (2 at 2.09 and 4 at 2.10 Å) [RhO₆ octahedron, angles 86 to 94°]", "O1": "1 Rh at 2.09 Å, 2 In at 2.19 Å and 3 Na (2 at 2.36 and 1 at 2.47 Å)", "O2": "1 Rh at 2.10 Å, 2 In at 2.19 and 2.20 Å and 3 Na (1 at 2.37, 1 at 2.38 and 1 at 2.50 Å)"}, "shortest_distances_of_other_pairs_Å": {"Na–Na": 3.09, "In–Rh": 3.19, "In–In": 3.19, "Na–Rh": 3.22, "Na–In": 3.25}, "lowest_mixture_of_other_formulas": [{"formula": "NaInO2", "space_group": "R-3m", "share_of_atoms": 0.667, "formation_energy_eV_per_atom": -1.88, "structure_is_from": "the Materials Project"}, {"formula": "NaRhO2", "space_group": "R-3m", "share_of_atoms": 0.333, "formation_energy_eV_per_atom": -1.351, "structure_is_from": "the Materials Project"}], "energy_above_that_mixture_meV_per_atom": 9}, "structure": {"cell": {"a": 5.533, "b": 9.577, "c": 5.661, "beta": 108.91}, "sites": [["Na", "2a", 0, 0, 0], ["Na", "4g", 0, 0.3387, 0], ["In", "4h", 0, 0.167, 0.5], ["Rh", "2d", 0, 0.5, 0.5], ["O", "4i", 0.2493, 0, 0.7086], ["O", "8j", 0.2298, 0.3402, 0.7113]], "relaxed_in": "r²SCAN", "before_relaxation": {"source": "a calculated one from the Alexandria database", "space_group": "C2/m", "cell": {"a": 5.619, "b": 9.727, "c": 5.749, "beta": 108.9}, "sites": [["Na", "2a", 0, 0, 0], ["Na", "4g", 0, 0.3394, 0], ["In", "4h", 0, 0.167, 0.5], ["Rh", "2d", 0, 0.5, 0.5], ["O", "4i", 0.25, 0, 0.7075], ["O", "8j", 0.2289, 0.3407, 0.7104]]}}, "notes_on_the_results": {"notes": ["Through its 6 O, each Na shares edges with 6 Na, 4 In and 2 Rh, and corners with 4 In and 2 Rh. Through its 6 O, In shares edges with 6 Na, 3 In and 3 Rh, and corners with 6 Na. Through its 6 O, Rh shares edges with 6 Na and 6 In, and corners with 6 Na.", "No moments survive from a start with parallel spins.", "The band gap is indirect, from a point near k = (0.54, 0, −0.64) to Γ. The least direct gap lies at Γ. Here k is in the reciprocal axes of the conventional cell."]}, "run_times": {"relaxation_and_ground_state": ["The learned potential PET-MAD, first guess at the structure, which DFT may not use (12 atoms): 13 s on 4 vCPUs (AMD EPYC).", "r²SCAN single point, 2 runs (12 atoms): 18 s (4×4×4 k-mesh, spin-polarised) and 28 s (256 k-points) on 4 vCPUs (Intel Xeon).", "r²SCAN relaxation (12 atoms, 4×4×4 k-mesh, 6 steps): 10 s on 4 vCPUs (AMD EPYC).", "r²SCAN single point with band energies (12 atoms, 4×4×4 k-mesh, bands at 151 k-points): 9 s on 16 vCPUs (Intel Xeon).", "r²SCAN single point with band energies (12 atoms, 4×4×4 k-mesh, bands at 47 k-points): 8 s on 4 vCPUs (AMD EPYC).", "Together these used 7.5 vCPU-minutes."]}}